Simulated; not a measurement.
{"formula": "SrCuInS3", "space_group": "P2_1/m", "property": "Bader charges", "method": {"name": "r²SCAN, with Bader's analysis of the density", "program": "our DFT code", "known_error": "In our tests on over 100 crystals, our DFT code's and VASP's mean charges of an element differed by 0.01 e in the median, and by about 0.3 e at most, in perchlorates, where our DFT code's match a calculation with all the electrons."}, "notes": ["Sites are numbered by element in the order of the structure's list, and are given only where an element's atoms differ by 0.05 e or more.", "A Bader charge is not an oxidation state: in a salt it's usually smaller, and in an alloy it also counts how the atoms share the space.", "Our own script averages the atoms' charges, and gives any maximum of the density on a bond between two like atoms of a non-metal or metalloid to those atoms.", "The remaining notes are on the crystal's structure and ground state.", "r²SCAN puts Cu's and Ag's filled d levels too high, so such a compound's gap is typically 0.6 to 1.1 eV too narrow, and can close."], "structure": {"cell": {"a": 8.117, "b": 3.914, "c": 8.478, "beta": 104.28}, "sites": [["Sr", "2e", 0.1881, 0.25, 0.2435], ["Cu", "2e", 0.0696, 0.25, 0.5795], ["In", "2e", 0.667, 0.25, 0.1561], ["S", "2e", 0.1117, 0.25, 0.8631], ["S", "2e", 0.56, 0.25, 0.8422], ["S", "2e", 0.7754, 0.25, 0.4702]], "relaxed_in": "r²SCAN", "starting_structure": "a calculated one from the Open Quantum Materials Database"}, "values": {"mean_charges_e": {"Sr": 1.54, "Cu": 0.39, "In": 1.45, "S": -1.13}, "charges_of_unlike_sites_e": {"S1": -1.2, "S2": -1.14, "S3": -1.06}, "mean_basin_volumes_Å3": {"Sr": 18.9, "Cu": 12.3, "In": 15.1, "S": 28.0}}, "ground_state": {"method": "r²SCAN", "program": "our DFT code", "energy_above_hull_meV_per_atom": 48, "magnetic_order": "none"}, "run_times": {"this_property": ["Our DFT code, r²SCAN single point with Bader charges (12 atoms, 150 k-points): 30 s on 4 vCPUs (AMD EPYC)."]}}